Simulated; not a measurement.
{"material": "TiNi on Si(110)", "family": "metallic compounds on silicon and germanium", "design": {"semiconductor": "Si", "face": "(110)", "contact": "TiNi"}, "name": "TiNi on Si(110)", "semiconductor": "Si", "semiconductor_face": "(110)", "contact": "TiNi", "contact_structure": "relaxed from COD 9010010", "contact_space_group": "P2_1/m", "spin": "none, so any magnetic order is left out", "terminating_element": null, "segregated_element": null, "method": "Periodic cells of alternating semiconductor and contact, each with two interfaces and its own orientation of the contact, which takes the strain. The learned potential PET-MAD chose each cell's endings and arrangement. Our DFT code then relaxed all but the semiconductor's middle in r²SCAN (PAW, 480 eV). A barrier joins r²SCAN's Fermi level to the bulk's HSE06 band edges through the electrostatic potential in that middle, with spin–orbit coupling in the valence edge. It and the interface energy are means of the cell's two interfaces. The interface energy is against the bulk semiconductor and the strained contact, whose strain energy is the learned potential's, at the chemical potentials given, which are in the middle of any range that is left free, and against the pure element for any added atoms. That with no reservoir has each cell at the potentials that favour it least, of those that the two crystals allow. A relaxation has settled once its forces are under 0.12 eV/Å and the next step promises under 0.03 eV, or once they are under 0.35 eV/Å and two steps have gained under 0.03 eV.", "check_against_measurements": {"summary": "This method failed its comparison with measurements on such contacts. Against published barriers of 12 compound contacts on Si and Ge, half of them sputtered nitrides and most with one reading, it was 0.30 eV off (root mean square). The difference between two contacts was 0.36 eV off, which is worse than the 0.26 eV of predicting none, and had the right sign in only 7 of 18 pairs that differ by 0.2 eV or more. Three of the nitrides, including the worst miss, had an amorphous layer at the interface, which the calculation lacks, but it fails without them too. SiGe and interface energies are unchecked. So these values are this method's, and aren't known to be a real contact's.", "properties": {}}, "notes": ["every interface is clean and at 0 K; the search lets the outer 3 to 4 Å of each crystal mix, which for a reactive metal can take up most or all of the contact, as that may be only 11 Å thick", "the search is short and can miss the lowest arrangement, and the barriers have no image lowering or band bending", "the k-mesh is shifted to leave out the zone's centre, so states at a band's very edge aren't sampled; a negative barrier means that the Fermi level lies in the band, and its size is rough", "VASP supplied the band edges' small steps from the k-mesh to the true extrema, and the spin–orbit shift"], "caution": "Some of these results are doubtful; see the notes after them.", "electron_barrier_eV": 0.44, "hole_barrier_eV": 0.68, "hse06_band_gap_eV": 1.12, "interface_energy_J_per_m2": -0.29, "interface_energy_with_no_reservoir_J_per_m2": -0.05, "values_are": "means over the cells", "cells_without_a_result": 0, "barrier_standard_error_eV": 0.08, "barrier_standard_error_is": "from the difference between a cell's two interfaces", "chemical_potentials_against_the_elements_eV": {"Si": 0.0, "Ti": -0.41, "Ni": -0.41}, "cells": [{"contact_face": "(100)", "contact_strains_percent": [6.5, 0.7], "area_angstrom2": 83.7, "formula": "Ni48Si100Ti42", "electron_barrier_eV": 0.39, "hole_barrier_eV": 0.73, "interface_energy_J_per_m2": -0.31, "rough_electron_barriers_at_the_semiconductors_upper_and_lower_faces_from_the_field_in_its_middle_eV": [0.48, 0.3], "depth_of_the_deepest_atom_whose_bonding_differs_from_the_bulks_angstrom": 3.9, "k_mesh": [4, 2, 1], "largest_force_eV_per_angstrom": 0.061, "relaxation_settled": true, "thickest_mixed_layer_angstrom": 3.3, "contact_atoms": 90, "contact_atoms_over_3.6_angstrom_from_the_semiconductors": 39, "structure_from_the_learned_potential": {"lattice_angstrom": [[3.846, 5.44, 0.0], [-11.539, 5.44, 0.0], [-0.573, 0.429, 37.081]], "species": ["Ni", "Ni", "Ni", "Ni", "Ni", "Ni", "Ni", "Ni", "Ti", "Ti", "Ti", "Ti", "Ni", "Ni", "Ti", "Ti", "Ti", "Si", "Si", "Si", "Si", "Ni", "Ni", "Si", "Si", "Ni", "Ni", "Ni", "Si", "Ni", "Ti", "Si", "Si", "Si", "Si", "Si", "Si", "Si", "Si", "Si", "Si", "Si", "Si", "Si", "Si", "Si", "Si", "Si", "Si", "Si", "Si", "Si", "Si", "Si", "Si", "Si", "Si", "Si", "Si", "Si", "Si", "Si", "Si", "Si", "Si", "Si", "Si", "Si", "Si", "Si", "Si", "Si", "Si", "Si", "Si", "Si", "Si", "Si", "Si", "Si", "Si", "Si", "Si", "Si", "Si", "Si", "Si", "Si", "Si", "Si", "Si", "Si", "Si", "Si", "Si", "Si", "Si", "Si", "Si", "Si", "Si", "Si", "Si", "Si", "Si", "Si", "Si", "Si", "Si", "Si", "Si", "Si", "Si", "Si", "Si", "Si", "Ti", "Si", "Ti", "Ni", "Si", "Si", "Ni", "Si", "Ni", "Ni", "Si", "Ti", "Ti", "Ni", "Ti", "Si", "Ti", "Ni", "Si", "Si", "Ti", "Ni", "Ni", "Ti", "Ti", "Ti", "Ni", "Ni", "Ni", "Ni", "Ni", "Ni", "Ni", "Ni", "Ti", "Ti", "Ti", "Ti", "Ti", "Ti", "Ti", "Ti", "Ni", "Ni", "Ni", "Ni", "Ni", "Ni", "Ni", "Ni", "Ti", "Ti", "Ti", "Ti", "Ti", "Ti", "Ti", "Ti", "Ni", "Ni", "Ni", "Ni", "Ni", "Ni", "Ni", "Ni", "Ti", "Ti", "Ti", "Ti", "Ti", "Ti", "Ti", "Ti"], "cartesian_positions_angstrom": [[-4.937, 7.987, -15.24], [-3.774, 3.765, -15.294], [0.928, 5.198, -15.217], [-9.686, 6.581, -14.916], [-2.893, 6.348, -14.624], [-8.793, 8.953, -14.57], [-2.007, 2.104, -14.566], [-7.842, 5.003, -14.061], [0.312, 2.747, -13.754], [-6.591, 9.811, -13.633], [-0.509, 7.237, -13.646], [-4.913, 4.903, -13.608], [-6.294, 6.914, -13.315], [-2.262, 4.182, -13.209], [-4.077, 8.217, -13.008], [1.985, 5.351, -13.065], [-8.668, 7.208, -12.65], [-2.751, 6.205, -12.352], [-0.362, 4.822, -12.188], [-1.658, 2.301, -12.052], [-6.822, 4.855, -11.836], [0.358, 0.952, -11.798], [-5.693, 2.795, -11.591], [-6.181, 8.199, -11.452], [-3.717, 3.879, -11.441], [-9.044, 4.882, -11.509], [-4.886, 6.146, -11.38], [1.208, 3.347, -11.31], [-8.127, 9.573, -11.34], [0.228, 6.91, -11.142], [-3.9, 8.259, -10.034], [-9.772, 6.993, -9.894], [0.298, 5.044, -9.796], [-1.647, 6.872, -9.729], [-3.59, 5.438, -9.604], [-1.919, 1.404, -9.609], [-7.916, 5.509, -9.581], [-5.958, 6.752, -9.493], [-0.029, 0.061, -9.491], [-1.862, 8.17, -7.752], [-9.635, 8.135, -7.76], [-1.948, 2.754, -7.696], [-7.693, 4.078, -7.683], [-3.833, 4.149, -7.675], [0.002, 4.071, -7.686], [-5.77, 8.167, -7.638], [-7.713, 9.506, -7.658], [-5.753, 6.783, -5.745], [-1.919, 6.824, -5.788], [-9.622, 6.803, -5.804], [-1.919, 1.371, -5.779], [-7.694, 5.45, -5.76], [-3.83, 5.459, -5.748], [-11.543, 5.439, -5.756], [0.002, 5.458, -5.778], [-7.693, 4.08, -3.846], [-3.846, 4.08, -3.846], [-7.693, 9.519, -3.846], [0.0, 4.08, -3.846], [-5.77, 8.159, -3.846], [-5.77, 2.72, -3.846], [-9.616, 8.159, -3.846], [-1.923, 2.72, -3.846], [-5.77, 6.8, -1.923], [-1.923, 6.8, -1.923], [-9.616, 6.8, -1.923], [-1.923, 1.36, -1.923], [-7.693, 5.44, -1.923], [-3.846, 5.44, -1.923], [-11.539, 5.44, -1.923], [0.0, 5.44, -1.923], [-7.693, 4.08, 0.0], [-3.846, 4.08, 0.0], [-7.693, 9.519, 0.0], [0.0, 4.08, 0.0], [-5.77, 8.159, 0.0], [-5.77, 2.72, 0.0], [-9.616, 8.159, 0.0], [-1.923, 2.72, 0.0], [-5.77, 6.8, 1.923], [-1.923, 6.8, 1.923], [-9.616, 6.8, 1.923], [-1.923, 1.36, 1.923], [-7.693, 5.44, 1.923], [-3.846, 5.44, 1.923], [-11.539, 5.44, 1.923], [0.0, 5.44, 1.923], [-7.693, 4.08, 3.846], [-3.846, 4.08, 3.846], [-7.693, 9.519, 3.846], [0.0, 4.08, 3.846], [-5.77, 8.159, 3.846], [-5.77, 2.72, 3.846], [-9.616, 8.159, 3.846], [-1.923, 2.72, 3.846], [-5.748, 6.746, 5.721], [-1.954, 6.774, 5.738], [-9.614, 6.831, 5.823], [-1.94, 1.344, 5.772], [-7.699, 5.459, 5.786], [-3.85, 5.383, 5.829], [-11.525, 5.468, 5.748], [-0.032, 5.479, 5.692], [-0.12, 4.063, 7.515], [-7.62, 9.496, 7.606], [-7.643, 4.008, 7.637], [-5.716, 8.081, 7.611], [-5.712, 2.662, 7.667], [1.892, 2.855, 7.702], [-1.986, 2.622, 7.73], [-3.849, 4.138, 7.867], [-0.248, 5.311, 9.456], [-5.442, 6.917, 9.666], [-7.274, 10.496, 9.66], [-1.958, 7.049, 9.78], [-4.446, 9.66, 9.905], [-5.618, 4.26, 9.945], [1.5, 2.346, 9.956], [-2.108, 3.546, 10.074], [-9.446, 5.87, 10.857], [-7.44, 6.65, 10.817], [1.322, 6.327, 10.822], [-3.846, 7.782, 11.064], [-3.674, 5.448, 11.062], [0.494, 3.942, 11.194], [-4.186, 2.58, 11.243], [2.717, 4.267, 11.24], [-6.358, 8.823, 11.593], [-0.137, 1.196, 11.707], [-7.608, 4.67, 12.065], [-1.239, 5.779, 11.951], [-5.994, 3.052, 12.499], [-5.725, 6.172, 12.68], [-2.321, 2.178, 12.686], [-9.594, 5.439, 13.147], [-0.519, 3.4, 13.121], [-9.38, 7.933, 13.074], [-3.253, 6.536, 13.19], [-7.864, 9.942, 13.282], [1.222, 5.402, 13.46], [-3.653, 4.184, 13.363], [-4.573, 8.586, 13.849], [-0.309, 1.271, 14.248], [-6.918, 7.951, 14.278], [-1.481, 5.085, 14.37], [-6.098, 4.106, 14.417], [-0.579, 7.404, 14.045], [-5.034, 6.281, 15.055], [0.489, 3.603, 15.147], [-10.056, 4.808, 15.236], [-8.64, 9.625, 15.509], [-2.028, 2.715, 15.286], [-2.614, 7.049, 15.461], [-7.644, 5.833, 15.162], [0.045, 5.835, 16.225], [-4.603, 4.049, 16.247], [-5.688, 8.233, 16.446], [-10.442, 6.997, 16.253], [-1.383, 0.849, 16.826], [-2.329, 4.899, 16.835], [-7.141, 3.588, 16.795], [-8.094, 7.633, 16.904], [-0.504, 3.221, 17.425], [-1.469, 7.29, 17.68], [-6.249, 5.918, 17.378], [-7.245, 10.029, 17.569], [1.823, 3.952, 17.984], [-2.867, 2.58, 18.036], [-3.878, 6.575, 17.982], [-8.685, 5.311, 17.887], [-0.998, 5.187, 18.899], [-5.786, 3.948, 18.885], [-6.772, 7.972, 18.986], [-0.047, 1.186, 18.879], [1.382, 5.94, 19.419], [-3.402, 4.598, 19.417], [-4.414, 8.707, 19.352], [-9.205, 7.3, 19.382], [-1.592, 2.901, 20.101], [-2.591, 7.001, 20.045], [-7.366, 5.63, 19.929], [-8.277, 9.685, 20.047], [0.791, 3.516, 20.588], [-4.109, 2.149, 20.549], [-5.017, 6.315, 20.624], [-9.739, 5.054, 20.678], [-1.951, 5.0, 21.545], [-6.954, 3.634, 21.47], [-7.886, 7.551, 21.575], [-1.061, 0.833, 21.48]]}, "structure_relaxed_in_r2scan": {"lattice_angstrom": [[3.846, 5.44, 0.0], [-11.539, 5.44, 0.0], [-0.557, 0.462, 37.047]], "species": ["Ni", "Ni", "Ni", "Ni", "Ni", "Ni", "Ni", "Ni", "Ti", "Ti", "Ti", "Ti", "Ni", "Ni", "Ti", "Ti", "Ti", "Si", "Si", "Si", "Si", "Ni", "Ni", "Si", "Si", "Ni", "Ni", "Ni", "Si", "Ni", "Ti", "Si", "Si", "Si", "Si", "Si", "Si", "Si", "Si", "Si", "Si", "Si", "Si", "Si", "Si", "Si", "Si", "Si", "Si", "Si", "Si", "Si", "Si", "Si", "Si", "Si", "Si", "Si", "Si", "Si", "Si", "Si", "Si", "Si", "Si", "Si", "Si", "Si", "Si", "Si", "Si", "Si", "Si", "Si", "Si", "Si", "Si", "Si", "Si", "Si", "Si", "Si", "Si", "Si", "Si", "Si", "Si", "Si", "Si", "Si", "Si", "Si", "Si", "Si", "Si", "Si", "Si", "Si", "Si", "Si", "Si", "Si", "Si", "Si", "Si", "Si", "Si", "Si", "Si", "Si", "Si", "Si", "Si", "Si", "Si", "Si", "Ti", "Si", "Ti", "Ni", "Si", "Si", "Ni", "Si", "Ni", "Ni", "Si", "Ti", "Ti", "Ni", "Ti", "Si", "Ti", "Ni", "Si", "Si", "Ti", "Ni", "Ni", "Ti", "Ti", "Ti", "Ni", "Ni", "Ni", "Ni", "Ni", "Ni", "Ni", "Ni", "Ti", "Ti", "Ti", "Ti", "Ti", "Ti", "Ti", "Ti", "Ni", "Ni", "Ni", "Ni", "Ni", "Ni", "Ni", "Ni", "Ti", "Ti", "Ti", "Ti", "Ti", "Ti", "Ti", "Ti", "Ni", "Ni", "Ni", "Ni", "Ni", "Ni", "Ni", "Ni", "Ti", "Ti", "Ti", "Ti", "Ti", "Ti", "Ti", "Ti"], "cartesian_positions_angstrom": [[-4.91, 7.806, -15.234], [-3.815, 3.706, -15.31], [0.888, 5.146, -15.251], [-9.716, 6.511, -14.979], [-2.843, 6.279, -14.646], [-8.823, 8.895, -14.633], [-2.03, 2.05, -14.566], [-7.903, 4.977, -14.026], [0.28, 2.637, -13.778], [-6.607, 9.773, -13.601], [-0.522, 7.117, -13.692], [-4.846, 4.979, -13.624], [-6.327, 6.878, -13.254], [-2.244, 4.161, -13.158], [-4.149, 8.176, -12.973], [2.025, 5.274, -13.098], [-8.675, 7.274, -12.67], [-2.778, 6.194, -12.376], [-0.3, 4.781, -12.25], [-1.706, 2.236, -12.081], [-6.833, 4.823, -11.895], [0.305, 0.993, -11.747], [-5.709, 2.742, -11.666], [-6.197, 8.188, -11.395], [-3.745, 3.835, -11.432], [-9.062, 4.876, -11.498], [-4.904, 6.097, -11.339], [1.256, 3.345, -11.325], [-8.098, 9.595, -11.302], [0.196, 6.876, -11.107], [-3.89, 8.278, -10.039], [-9.758, 7.016, -9.897], [0.391, 4.973, -9.844], [-1.652, 6.887, -9.731], [-3.554, 5.41, -9.626], [-1.93, 1.397, -9.599], [-7.938, 5.49, -9.581], [-5.982, 6.742, -9.484], [-0.011, 0.099, -9.47], [-1.852, 8.157, -7.749], [-9.635, 8.136, -7.766], [-1.943, 2.759, -7.691], [-7.684, 4.066, -7.666], [-3.832, 4.151, -7.672], [0.0, 4.09, -7.701], [-5.774, 8.159, -7.634], [-7.709, 9.515, -7.653], [-5.755, 6.786, -5.744], [-1.915, 6.827, -5.787], [-9.624, 6.81, -5.807], [-1.927, 1.373, -5.78], [-7.699, 5.453, -5.758], [-3.83, 5.459, -5.744], [-11.546, 5.444, -5.752], [-0.0, 5.449, -5.781], [-7.693, 4.08, -3.846], [-3.846, 4.08, -3.846], [-7.693, 9.519, -3.846], [0.0, 4.08, -3.846], [-5.77, 8.159, -3.846], [-5.77, 2.72, -3.846], [-9.616, 8.159, -3.846], [-1.923, 2.72, -3.846], [-5.77, 6.8, -1.923], [-1.923, 6.8, -1.923], [-9.616, 6.8, -1.923], [-1.923, 1.36, -1.923], [-7.693, 5.44, -1.923], [-3.846, 5.44, -1.923], [-11.539, 5.44, -1.923], [0.0, 5.44, -1.923], [-7.693, 4.08, 0.0], [-3.846, 4.08, 0.0], [-7.693, 9.519, 0.0], [0.0, 4.08, 0.0], [-5.77, 8.159, 0.0], [-5.77, 2.72, 0.0], [-9.616, 8.159, 0.0], [-1.923, 2.72, 0.0], [-5.77, 6.8, 1.923], [-1.923, 6.8, 1.923], [-9.616, 6.8, 1.923], [-1.923, 1.36, 1.923], [-7.693, 5.44, 1.923], [-3.846, 5.44, 1.923], [-11.539, 5.44, 1.923], [0.0, 5.44, 1.923], [-7.693, 4.08, 3.846], [-3.846, 4.08, 3.846], [-7.693, 9.519, 3.846], [0.0, 4.08, 3.846], [-5.77, 8.159, 3.846], [-5.77, 2.72, 3.846], [-9.616, 8.159, 3.846], [-1.923, 2.72, 3.846], [-5.744, 6.74, 5.699], [-1.953, 6.792, 5.732], [-9.622, 6.842, 5.826], [-1.928, 1.352, 5.768], [-7.704, 5.466, 5.784], [-3.838, 5.395, 5.818], [-11.523, 5.456, 5.761], [-0.025, 5.493, 5.69], [-0.119, 4.092, 7.521], [-7.592, 9.488, 7.633], [-7.64, 4.027, 7.649], [-5.685, 8.062, 7.588], [-5.641, 2.741, 7.624], [1.886, 2.861, 7.719], [-1.992, 2.649, 7.701], [-3.808, 4.204, 7.867], [-0.356, 5.33, 9.468], [-5.372, 6.918, 9.631], [-7.201, 10.473, 9.696], [-1.779, 7.228, 9.784], [-4.523, 9.619, 9.926], [-5.743, 4.32, 9.888], [1.34, 2.301, 9.941], [-1.927, 3.306, 10.129], [-9.42, 5.925, 10.924], [-7.349, 6.524, 10.736], [1.235, 6.352, 10.867], [-3.728, 7.676, 11.008], [-3.652, 5.258, 11.092], [0.512, 3.993, 11.174], [-4.147, 2.843, 11.274], [2.724, 4.304, 11.243], [-6.348, 8.75, 11.565], [-0.19, 1.183, 11.704], [-7.63, 4.609, 12.064], [-1.303, 5.859, 11.901], [-5.992, 3.032, 12.579], [-5.708, 6.08, 12.689], [-2.346, 2.253, 12.728], [-9.573, 5.457, 13.16], [-0.488, 3.42, 13.104], [-9.41, 7.975, 13.058], [-3.304, 6.481, 13.165], [-7.807, 9.923, 13.281], [1.271, 5.431, 13.444], [-3.685, 4.204, 13.621], [-4.585, 8.555, 13.838], [-0.258, 1.289, 14.236], [-6.94, 7.895, 14.304], [-1.433, 5.077, 14.35], [-6.114, 4.082, 14.514], [-0.538, 7.372, 14.137], [-5.044, 6.259, 15.09], [0.516, 3.607, 15.158], [-10.062, 4.792, 15.245], [-8.632, 9.59, 15.47], [-1.966, 2.672, 15.302], [-2.639, 7.034, 15.413], [-7.642, 5.798, 15.224], [0.016, 5.817, 16.214], [-4.662, 4.0, 16.352], [-5.713, 8.203, 16.428], [-10.458, 6.964, 16.253], [-1.356, 0.82, 16.812], [-2.33, 4.856, 16.793], [-7.15, 3.544, 16.838], [-8.099, 7.603, 16.924], [-0.498, 3.192, 17.451], [-1.5, 7.264, 17.682], [-6.257, 5.904, 17.419], [-7.248, 10.004, 17.551], [1.847, 3.921, 17.941], [-2.835, 2.52, 18.009], [-3.862, 6.556, 17.95], [-8.7, 5.253, 17.907], [-1.012, 5.172, 18.871], [-5.831, 3.93, 18.925], [-6.784, 7.942, 19.001], [-0.042, 1.132, 18.88], [1.377, 5.895, 19.39], [-3.392, 4.558, 19.362], [-4.408, 8.654, 19.371], [-9.21, 7.267, 19.379], [-1.589, 2.863, 20.054], [-2.592, 6.968, 20.032], [-7.376, 5.597, 19.919], [-8.292, 9.663, 20.011], [0.784, 3.478, 20.536], [-4.101, 2.128, 20.5], [-4.98, 6.261, 20.56], [-9.745, 4.965, 20.693], [-1.957, 4.949, 21.509], [-6.964, 3.671, 21.522], [-7.881, 7.516, 21.578], [-1.095, 0.79, 21.449]]}}, {"contact_face": "(001)", "contact_strains_percent": [-3.2, -6.4], "area_angstrom2": 41.8, "formula": "Ni31Si54Ti29", "electron_barrier_eV": 0.38, "hole_barrier_eV": 0.74, "interface_energy_J_per_m2": -0.52, "rough_electron_barriers_at_the_semiconductors_upper_and_lower_faces_from_the_field_in_its_middle_eV": [0.12, 0.63], "depth_of_the_deepest_atom_whose_bonding_differs_from_the_bulks_angstrom": 3.9, "k_mesh": [4, 4, 1], "largest_force_eV_per_angstrom": 0.082, "relaxation_settled": true, "thickest_mixed_layer_angstrom": 3.6, "contact_atoms": 60, "contact_atoms_over_3.6_angstrom_from_the_semiconductors": 33, "structure_from_the_learned_potential": {"lattice_angstrom": [[3.846, 5.44, 0.0], [-3.846, 5.44, 0.0], [-1.947, 0.319, 42.409]], "species": ["Ti", "Ti", "Ti", "Ti", "Ni", "Ni", "Ni", "Ni", "Si", "Ni", "Ni", "Ni", "Ti", "Ti", "Ti", "Ti", "Si", "Ni", "Si", "Si", "Ni", "Ni", "Si", "Si", "Si", "Si", "Si", "Si", "Si", "Si", "Si", "Si", "Si", "Si", "Si", "Si", "Si", "Si", "Si", "Si", "Si", "Si", "Si", "Si", "Si", "Si", "Si", "Si", "Si", "Si", "Si", "Si", "Si", "Si", "Si", "Si", "Si", "Si", "Si", "Si", "Si", "Si", "Si", "Si", "Si", "Si", "Si", "Ti", "Si", "Ni", "Ni", "Ni", "Si", "Si", "Ni", "Ni", "Si", "Si", "Ti", "Ti", "Ti", "Ti", "Ti", "Ti", "Ti", "Ti", "Ni", "Ni", "Ni", "Ni", "Ni", "Ni", "Ni", "Ni", "Ti", "Ti", "Ti", "Ti", "Ti", "Ti", "Ti", "Ti", "Ni", "Ni", "Ni", "Ni", "Ni", "Ni", "Ni", "Ni", "Ti", "Ti", "Ti", "Ti"], "cartesian_positions_angstrom": [[-1.919, 6.613, -15.147], [1.926, 3.936, -15.071], [1.926, 6.647, -14.977], [-1.919, 3.911, -14.945], [0.008, 5.294, -14.307], [-0.001, 10.735, -14.309], [0.055, 2.542, -14.205], [-0.049, 7.985, -14.207], [-1.919, 7.937, -12.84], [-1.921, 5.446, -12.852], [1.925, 7.986, -12.821], [1.926, 5.231, -12.805], [0.076, 9.38, -11.888], [-0.07, 3.939, -11.888], [0.114, 6.65, -11.767], [-0.108, 1.212, -11.767], [-1.92, 5.36, -10.6], [-1.921, 7.992, -10.55], [1.926, 8.191, -10.472], [1.927, 4.911, -10.534], [-0.085, 2.558, -9.213], [0.091, 7.995, -9.214], [0.048, 5.783, -9.298], [-0.041, 0.346, -9.297], [-1.919, 8.104, -7.956], [1.927, 8.123, -7.795], [-0.004, 9.621, -7.625], [0.018, 4.181, -7.623], [-1.921, 6.858, -5.867], [1.926, 6.822, -5.802], [-3.833, 5.481, -5.709], [-0.008, 5.482, -5.709], [0.0, 9.519, -3.846], [0.0, 4.08, -3.846], [1.923, 2.72, -3.846], [-1.923, 2.72, -3.846], [-1.923, 6.8, -1.923], [1.923, 6.8, -1.923], [-3.846, 5.44, -1.923], [0.0, 5.44, -1.923], [0.0, 9.519, 0.0], [0.0, 4.08, 0.0], [-1.923, 8.159, 0.0], [-1.923, 2.72, 0.0], [-1.923, 6.8, 1.923], [1.923, 6.8, 1.923], [-3.846, 5.44, 1.923], [0.0, 5.44, 1.923], [0.0, 9.519, 3.846], [0.0, 4.08, 3.846], [-1.923, 8.159, 3.846], [-1.923, 2.72, 3.846], [-1.924, 6.799, 5.772], [1.918, 6.799, 5.772], [-3.85, 5.451, 5.745], [-0.004, 5.434, 5.791], [-0.006, 9.476, 7.617], [1.894, 2.715, 7.702], [-1.908, 2.715, 7.702], [-0.006, 4.098, 7.745], [-0.008, 10.872, 9.474], [1.882, 6.799, 9.626], [-1.896, 6.797, 9.624], [-0.006, 5.383, 9.736], [-0.014, 9.607, 11.469], [1.855, 8.196, 11.56], [-1.877, 8.19, 11.559], [-0.013, 1.237, 11.68], [-0.01, 4.205, 11.811], [2.215, 4.505, 13.11], [-2.243, 4.506, 13.11], [-0.013, 8.028, 13.269], [1.88, 6.707, 13.386], [-1.908, 6.707, 13.389], [-0.014, 5.479, 13.667], [-0.015, 1.335, 14.615], [-0.014, 9.89, 14.825], [-0.014, 3.578, 14.997], [-1.552, 8.074, 15.603], [1.524, 8.072, 15.602], [1.615, 5.391, 15.723], [-1.643, 5.388, 15.723], [-0.013, 1.426, 17.286], [-0.013, 9.597, 17.472], [-0.014, 4.086, 17.663], [-0.014, 6.838, 17.765], [1.908, 2.766, 18.244], [1.926, 5.526, 18.274], [-1.935, 2.767, 18.245], [-1.953, 5.528, 18.275], [-0.015, 5.463, 19.898], [-0.015, 8.297, 19.847], [-0.015, 0.116, 19.816], [-0.015, 2.714, 19.818], [-1.902, 6.878, 20.516], [1.909, 4.151, 20.488], [1.871, 6.878, 20.516], [-1.94, 4.151, 20.488], [-0.016, 5.55, 22.553], [-0.016, 8.278, 22.523], [-0.016, 0.117, 22.473], [-0.016, 2.837, 22.45], [-1.937, 6.934, 23.159], [1.908, 4.193, 23.163], [1.904, 6.934, 23.159], [-1.942, 4.194, 23.163], [-0.019, 4.16, 24.758], [-0.018, 6.922, 24.771], [-0.018, 9.663, 24.77], [-0.018, 1.507, 24.72], [-1.938, 5.569, 25.394], [1.932, 2.85, 25.445], [1.899, 5.568, 25.394], [-1.97, 2.849, 25.447]]}, "structure_relaxed_in_r2scan": {"lattice_angstrom": [[3.846, 5.44, 0.0], [-3.846, 5.44, 0.0], [-1.941, 0.47, 42.38]], "species": ["Ti", "Ti", "Ti", "Ti", "Ni", "Ni", "Ni", "Ni", "Si", "Ni", "Ni", "Ni", "Ti", "Ti", "Ti", "Ti", "Si", "Ni", "Si", "Si", "Ni", "Ni", "Si", "Si", "Si", "Si", "Si", "Si", "Si", "Si", "Si", "Si", "Si", "Si", "Si", "Si", "Si", "Si", "Si", "Si", "Si", "Si", "Si", "Si", "Si", "Si", "Si", "Si", "Si", "Si", "Si", "Si", "Si", "Si", "Si", "Si", "Si", "Si", "Si", "Si", "Si", "Si", "Si", "Si", "Si", "Si", "Si", "Ti", "Si", "Ni", "Ni", "Ni", "Si", "Si", "Ni", "Ni", "Si", "Si", "Ti", "Ti", "Ti", "Ti", "Ti", "Ti", "Ti", "Ti", "Ni", "Ni", "Ni", "Ni", "Ni", "Ni", "Ni", "Ni", "Ti", "Ti", "Ti", "Ti", "Ti", "Ti", "Ti", "Ti", "Ni", "Ni", "Ni", "Ni", "Ni", "Ni", "Ni", "Ni", "Ti", "Ti", "Ti", "Ti"], "cartesian_positions_angstrom": [[-1.921, 6.612, -15.118], [1.926, 3.942, -15.054], [1.925, 6.625, -14.941], [-1.921, 3.908, -14.887], [-0.005, 5.301, -14.325], [0.009, 10.741, -14.325], [0.052, 2.55, -14.219], [-0.047, 7.99, -14.219], [-1.921, 7.991, -12.83], [-1.921, 5.548, -12.843], [1.926, 7.942, -12.838], [1.925, 5.151, -12.809], [0.156, 9.404, -11.913], [-0.152, 3.964, -11.912], [0.142, 6.656, -11.721], [-0.138, 1.216, -11.721], [-1.921, 5.376, -10.561], [-1.921, 8.106, -10.609], [1.925, 8.179, -10.441], [1.925, 4.962, -10.518], [-0.061, 2.539, -9.227], [0.064, 7.979, -9.226], [0.009, 5.785, -9.247], [-0.005, 0.346, -9.247], [-1.922, 8.12, -7.944], [1.925, 8.117, -7.798], [-0.001, 9.597, -7.607], [0.004, 4.157, -7.606], [-1.923, 6.865, -5.866], [1.924, 6.818, -5.8], [-3.832, 5.481, -5.705], [-0.012, 5.481, -5.704], [0.0, 9.519, -3.846], [0.0, 4.08, -3.846], [1.923, 2.72, -3.846], [-1.923, 2.72, -3.846], [-1.923, 6.8, -1.923], [1.923, 6.8, -1.923], [-3.846, 5.44, -1.923], [0.0, 5.44, -1.923], [0.0, 9.519, 0.0], [0.0, 4.08, 0.0], [-1.923, 8.159, 0.0], [-1.923, 2.72, 0.0], [-1.923, 6.8, 1.923], [1.923, 6.8, 1.923], [-3.846, 5.44, 1.923], [0.0, 5.44, 1.923], [0.0, 9.519, 3.846], [0.0, 4.08, 3.846], [-1.923, 8.159, 3.846], [-1.923, 2.72, 3.846], [-1.922, 6.807, 5.77], [1.916, 6.807, 5.769], [-3.849, 5.46, 5.738], [-0.003, 5.434, 5.789], [-0.005, 9.496, 7.604], [1.902, 2.73, 7.691], [-1.912, 2.73, 7.69], [-0.005, 4.109, 7.742], [-0.007, 10.913, 9.445], [1.876, 6.825, 9.612], [-1.89, 6.824, 9.612], [-0.007, 5.384, 9.736], [-0.01, 9.676, 11.452], [1.823, 8.213, 11.574], [-1.841, 8.212, 11.574], [-0.01, 1.321, 11.685], [-0.009, 4.204, 11.807], [2.247, 4.522, 13.062], [-2.268, 4.522, 13.064], [-0.011, 8.015, 13.241], [1.892, 6.705, 13.383], [-1.913, 6.705, 13.383], [-0.011, 5.462, 13.683], [-0.011, 1.281, 14.63], [-0.012, 9.841, 14.826], [-0.013, 3.511, 15.012], [-1.531, 8.026, 15.642], [1.506, 8.025, 15.643], [1.58, 5.335, 15.676], [-1.605, 5.336, 15.676], [-0.013, 1.357, 17.359], [-0.013, 9.52, 17.535], [-0.014, 4.058, 17.696], [-0.014, 6.789, 17.834], [1.888, 2.713, 18.267], [1.945, 5.48, 18.275], [-1.916, 2.713, 18.267], [-1.972, 5.479, 18.275], [-0.014, 5.424, 19.928], [-0.014, 8.212, 19.9], [-0.014, 0.047, 19.864], [-0.014, 2.699, 19.883], [-1.931, 6.827, 20.485], [1.921, 4.105, 20.455], [1.902, 6.827, 20.485], [-1.95, 4.105, 20.455], [-0.015, 5.552, 22.562], [-0.015, 8.276, 22.558], [-0.015, 0.116, 22.518], [-0.015, 2.844, 22.509], [-1.938, 6.933, 23.144], [1.913, 4.203, 23.15], [1.908, 6.933, 23.144], [-1.942, 4.203, 23.15], [-0.015, 4.186, 24.77], [-0.015, 6.916, 24.78], [-0.015, 9.659, 24.786], [-0.015, 1.51, 24.737], [-1.948, 5.59, 25.348], [1.935, 2.872, 25.387], [1.918, 5.59, 25.348], [-1.966, 2.871, 25.387]]}}, {"contact_face": "(10-1)", "contact_strains_percent": [6.6, 0.8], "area_angstrom2": 83.7, "formula": "Ni48Si105Ti42", "electron_barrier_eV": 0.49, "hole_barrier_eV": 0.63, "interface_energy_J_per_m2": -0.28, "rough_electron_barriers_at_the_semiconductors_upper_and_lower_faces_from_the_field_in_its_middle_eV": [0.33, 0.65], "depth_of_the_deepest_atom_whose_bonding_differs_from_the_bulks_angstrom": 3.7, "k_mesh": [4, 2, 1], "largest_force_eV_per_angstrom": 0.053, "relaxation_settled": true, "thickest_mixed_layer_angstrom": 3.5, "contact_atoms": 90, "contact_atoms_over_3.6_angstrom_from_the_semiconductors": 39, "structure_from_the_learned_potential": {"lattice_angstrom": [[3.846, 5.44, 0.0], [-11.539, 5.44, 0.0], [-5.694, 0.405, 38.162]], "species": ["Ni", "Ni", "Ni", "Ni", "Ni", "Ni", "Ni", "Ni", "Si", "Ni", "Ti", "Ti", "Si", "Ti", "Ni", "Si", "Ti", "Si", "Ti", "Si", "Ti", "Ni", "Ti", "Si", "Ni", "Ni", "Ti", "Si", "Ni", "Ni", "Si", "Si", "Ni", "Si", "Si", "Si", "Si", "Si", "Si", "Si", "Si", "Si", "Si", "Si", "Si", "Si", "Si", "Si", "Si", "Si", "Si", "Si", "Si", "Si", "Si", "Si", "Si", "Si", "Si", "Si", "Si", "Si", "Si", "Si", "Si", "Si", "Si", "Si", "Si", "Si", "Si", "Si", "Si", "Si", "Si", "Si", "Si", "Si", "Si", "Si", "Si", "Si", "Si", "Si", "Si", "Si", "Si", "Si", "Si", "Si", "Si", "Si", "Si", "Si", "Si", "Si", "Si", "Si", "Si", "Si", "Si", "Si", "Si", "Si", "Si", "Si", "Si", "Si", "Si", "Si", "Si", "Si", "Si", "Si", "Si", "Si", "Si", "Si", "Si", "Si", "Si", "Ti", "Ti", "Ni", "Si", "Si", "Ni", "Si", "Ni", "Ni", "Si", "Si", "Ni", "Si", "Ni", "Si", "Si", "Ni", "Ti", "Ni", "Ti", "Ti", "Ti", "Ti", "Ti", "Ti", "Ti", "Ni", "Ni", "Ni", "Ni", "Ni", "Ni", "Ni", "Ni", "Ti", "Ti", "Ti", "Ti", "Ti", "Ti", "Ti", "Ti", "Ni", "Ni", "Ni", "Ni", "Ni", "Ni", "Ni", "Ni", "Ti", "Ti", "Ti", "Ti", "Ti", "Ti", "Ti", "Ti", "Ni", "Ni", "Ni", "Ni", "Ni", "Ni", "Ni", "Ni", "Ti", "Ti", "Ti", "Ti", "Ti", "Ti", "Ti", "Ti"], "cartesian_positions_angstrom": [[-4.548, 8.885, -15.754], [-9.403, 7.55, -15.526], [1.238, 6.22, -15.262], [0.303, 3.852, -15.054], [-4.037, 4.62, -14.833], [-6.095, 6.178, -15.114], [-10.503, 4.935, -14.969], [-4.208, 2.287, -14.084], [2.596, 4.308, -14.416], [-3.89, 6.898, -14.238], [-8.269, 5.584, -14.133], [-1.997, 3.544, -13.894], [-5.301, 8.583, -13.655], [-6.296, 3.459, -13.546], [-7.613, 7.875, -13.413], [-2.02, 6.24, -13.2], [1.027, 2.319, -13.274], [-1.417, 1.176, -12.983], [0.281, 5.106, -12.931], [-5.795, 6.079, -12.928], [-7.14, 10.292, -12.471], [-4.142, 4.541, -12.274], [-3.858, 2.129, -11.57], [-8.936, 6.383, -11.797], [-1.274, 3.001, -11.568], [-8.231, 4.246, -11.725], [-3.842, 7.15, -11.518], [-6.177, 8.151, -11.32], [-1.954, 5.349, -11.115], [-8.395, 8.493, -11.103], [-6.04, 3.753, -11.023], [0.948, 3.487, -10.945], [0.314, 1.286, -10.89], [-3.934, 5.008, -9.95], [0.048, 5.406, -9.908], [-1.824, 1.529, -9.808], [3.434, 4.913, -9.836], [-1.944, 7.134, -9.739], [-7.708, 5.292, -9.678], [-5.73, 6.644, -9.532], [-9.459, 7.032, -9.504], [-0.004, 4.186, -7.776], [-3.828, 4.038, -7.761], [-1.873, 2.723, -7.763], [-7.67, 9.512, -7.682], [-5.762, 8.105, -7.675], [-7.699, 4.03, -7.676], [-5.761, 2.693, -7.635], [1.911, 2.809, -7.54], [-5.77, 6.774, -5.751], [-1.922, 6.772, -5.742], [-9.624, 6.789, -5.727], [-1.906, 1.392, -5.802], [-7.702, 5.43, -5.775], [-3.844, 5.417, -5.811], [-11.538, 5.451, -5.772], [0.017, 5.459, -5.787], [-7.693, 4.08, -3.846], [-3.846, 4.08, -3.846], [-7.693, 9.519, -3.846], [0.0, 4.08, -3.846], [-5.77, 8.159, -3.846], [-5.77, 2.72, -3.846], [-9.616, 8.159, -3.846], [-1.923, 2.72, -3.846], [-5.77, 6.8, -1.923], [-1.923, 6.8, -1.923], [-9.616, 6.8, -1.923], [-1.923, 1.36, -1.923], [-7.693, 5.44, -1.923], [-3.846, 5.44, -1.923], [-11.539, 5.44, -1.923], [0.0, 5.44, -1.923], [-7.693, 4.08, 0.0], [-3.846, 4.08, 0.0], [-7.693, 9.519, 0.0], [0.0, 4.08, 0.0], [-5.77, 8.159, 0.0], [-5.77, 2.72, 0.0], [-9.616, 8.159, 0.0], [-1.923, 2.72, 0.0], [-5.77, 6.8, 1.923], [-1.923, 6.8, 1.923], [-9.616, 6.8, 1.923], [-1.923, 1.36, 1.923], [-7.693, 5.44, 1.923], [-3.846, 5.44, 1.923], [-11.539, 5.44, 1.923], [0.0, 5.44, 1.923], [-7.693, 4.08, 3.846], [-3.846, 4.08, 3.846], [-7.693, 9.519, 3.846], [0.0, 4.08, 3.846], [-5.77, 8.159, 3.846], [-5.77, 2.72, 3.846], [-9.616, 8.159, 3.846], [-1.923, 2.72, 3.846], [-5.757, 6.734, 5.703], [-1.916, 6.804, 5.776], [-9.653, 6.791, 5.746], [-1.926, 1.399, 5.836], [-7.714, 5.448, 5.721], [-3.815, 5.401, 5.826], [-11.569, 5.444, 5.756], [-0.004, 5.458, 5.811], [-7.717, 4.026, 7.565], [-7.732, 9.422, 7.592], [-5.795, 8.116, 7.558], [1.849, 2.693, 7.665], [-5.751, 2.72, 7.695], [-1.868, 2.728, 7.854], [-3.841, 4.103, 7.85], [0.022, 4.172, 7.805], [-5.905, 6.735, 9.426], [-9.715, 6.657, 9.472], [-7.821, 5.312, 9.489], [-7.652, 10.565, 9.605], [-2.05, 6.869, 9.637], [0.305, 5.565, 9.797], [-4.036, 5.475, 9.877], [-1.581, 1.402, 9.905], [-1.871, 4.209, 10.082], [-7.61, 8.008, 10.852], [2.256, 4.587, 11.168], [-4.475, 9.232, 11.21], [-5.826, 3.158, 11.378], [-4.974, 7.043, 11.48], [1.362, 2.33, 11.497], [-0.926, 6.478, 11.601], [-0.905, 2.525, 11.794], [-3.186, 2.7, 11.8], [0.145, 4.514, 12.001], [-4.3, 4.695, 12.0], [-7.46, 10.334, 12.442], [-8.988, 5.631, 12.482], [-6.834, 6.35, 12.654], [-2.953, 6.726, 12.69], [-5.998, 8.607, 13.059], [1.774, 6.212, 13.36], [0.593, 1.467, 13.497], [-2.099, 4.507, 13.398], [-8.562, 8.092, 13.487], [-7.202, 3.759, 13.483], [-4.492, 2.496, 14.05], [-4.945, 6.095, 14.242], [0.38, 3.672, 14.483], [-10.06, 4.984, 14.684], [-7.632, 5.77, 14.884], [-2.742, 7.012, 15.007], [-1.967, 2.845, 15.091], [2.846, 4.418, 15.101], [-4.671, 8.648, 15.537], [-3.678, 4.617, 15.653], [-9.561, 7.358, 15.664], [0.968, 6.008, 15.663], [-6.108, 3.931, 16.1], [-7.049, 7.92, 15.999], [-0.478, 1.22, 16.068], [-1.333, 5.313, 16.138], [-3.378, 2.588, 17.004], [-4.192, 6.654, 17.023], [-8.948, 5.276, 17.076], [1.521, 3.972, 17.054], [-1.826, 7.359, 17.625], [-6.573, 5.948, 17.521], [-7.518, 10.034, 17.454], [-0.872, 3.263, 17.555], [-2.738, 4.972, 18.261], [-3.655, 9.018, 18.159], [-8.419, 7.619, 18.064], [2.106, 6.298, 18.175], [-5.123, 4.286, 18.786], [-6.0, 8.232, 18.698], [0.737, 1.522, 18.636], [-0.284, 5.64, 18.72], [-2.225, 2.903, 19.577], [-3.17, 7.117, 19.73], [-7.88, 5.599, 19.666], [2.559, 4.174, 19.559], [-0.772, 7.713, 20.255], [-5.501, 6.366, 20.402], [-6.494, 10.298, 19.924], [0.22, 3.516, 20.084], [-1.588, 5.28, 20.714], [-6.497, 3.964, 20.926], [-7.486, 7.892, 20.573], [-0.665, 1.106, 20.566], [-3.88, 4.654, 21.255], [-5.064, 8.781, 21.566], [-9.834, 7.015, 21.404], [0.866, 5.954, 21.256], [-1.192, 3.159, 22.173], [-2.202, 7.247, 22.452], [-7.002, 6.276, 22.469], [3.682, 4.391, 22.003]]}, "structure_relaxed_in_r2scan": {"lattice_angstrom": [[3.846, 5.44, 0.0], [-11.539, 5.44, 0.0], [-5.62, 0.386, 38.112]], "species": ["Ni", "Ni", "Ni", "Ni", "Ni", "Ni", "Ni", "Ni", "Si", "Ni", "Ti", "Ti", "Si", "Ti", "Ni", "Si", "Ti", "Si", "Ti", "Si", "Ti", "Ni", "Ti", "Si", "Ni", "Ni", "Ti", "Si", "Ni", "Ni", "Si", "Si", "Ni", "Si", "Si", "Si", "Si", "Si", "Si", "Si", "Si", "Si", "Si", "Si", "Si", "Si", "Si", "Si", "Si", "Si", "Si", "Si", "Si", "Si", "Si", "Si", "Si", "Si", "Si", "Si", "Si", "Si", "Si", "Si", "Si", "Si", "Si", "Si", "Si", "Si", "Si", "Si", "Si", "Si", "Si", "Si", "Si", "Si", "Si", "Si", "Si", "Si", "Si", "Si", "Si", "Si", "Si", "Si", "Si", "Si", "Si", "Si", "Si", "Si", "Si", "Si", "Si", "Si", "Si", "Si", "Si", "Si", "Si", "Si", "Si", "Si", "Si", "Si", "Si", "Si", "Si", "Si", "Si", "Si", "Si", "Si", "Si", "Si", "Si", "Si", "Si", "Ti", "Ti", "Ni", "Si", "Si", "Ni", "Si", "Ni", "Ni", "Si", "Si", "Ni", "Si", "Ni", "Si", "Si", "Ni", "Ti", "Ni", "Ti", "Ti", "Ti", "Ti", "Ti", "Ti", "Ti", "Ni", "Ni", "Ni", "Ni", "Ni", "Ni", "Ni", "Ni", "Ti", "Ti", "Ti", "Ti", "Ti", "Ti", "Ti", "Ti", "Ni", "Ni", "Ni", "Ni", "Ni", "Ni", "Ni", "Ni", "Ti", "Ti", "Ti", "Ti", "Ti", "Ti", "Ti", "Ti", "Ni", "Ni", "Ni", "Ni", "Ni", "Ni", "Ni", "Ni", "Ti", "Ti", "Ti", "Ti", "Ti", "Ti", "Ti", "Ti"], "cartesian_positions_angstrom": [[-4.572, 8.944, -15.732], [-9.436, 7.569, -15.53], [1.184, 6.219, -15.241], [0.221, 3.829, -15.041], [-4.014, 4.673, -14.813], [-6.079, 6.244, -15.077], [-10.487, 5.056, -14.954], [-4.214, 2.317, -14.06], [2.566, 4.323, -14.383], [-3.847, 6.983, -14.268], [-8.252, 5.579, -14.12], [-2.02, 3.555, -13.84], [-5.303, 8.594, -13.614], [-6.271, 3.486, -13.52], [-7.556, 7.788, -13.301], [-2.033, 6.243, -13.178], [1.026, 2.286, -13.315], [-1.427, 1.17, -12.935], [0.283, 5.088, -12.907], [-5.746, 6.102, -12.913], [-7.132, 10.267, -12.466], [-4.181, 4.524, -12.225], [-3.818, 2.12, -11.561], [-8.962, 6.394, -11.797], [-1.31, 2.992, -11.499], [-8.239, 4.277, -11.702], [-3.826, 7.175, -11.494], [-6.173, 8.169, -11.291], [-1.992, 5.325, -11.117], [-8.436, 8.497, -11.092], [-6.033, 3.706, -11.014], [0.91, 3.458, -10.957], [0.272, 1.274, -10.912], [-3.988, 5.016, -9.944], [0.032, 5.374, -9.946], [-1.825, 1.469, -9.789], [3.47, 4.908, -9.827], [-1.895, 7.119, -9.756], [-7.756, 5.312, -9.652], [-5.768, 6.644, -9.518], [-9.536, 6.954, -9.48], [-0.01, 4.191, -7.793], [-3.842, 4.032, -7.759], [-1.879, 2.713, -7.768], [-7.667, 9.501, -7.675], [-5.756, 8.096, -7.657], [-7.688, 4.015, -7.676], [-5.756, 2.663, -7.64], [1.898, 2.803, -7.552], [-5.766, 6.766, -5.741], [-1.92, 6.765, -5.735], [-9.625, 6.791, -5.73], [-1.907, 1.392, -5.796], [-7.702, 5.423, -5.781], [-3.84, 5.409, -5.809], [-11.54, 5.448, -5.77], [0.018, 5.452, -5.789], [-7.693, 4.08, -3.846], [-3.846, 4.08, -3.846], [-7.693, 9.519, -3.846], [0.0, 4.08, -3.846], [-5.77, 8.159, -3.846], [-5.77, 2.72, -3.846], [-9.616, 8.159, -3.846], [-1.923, 2.72, -3.846], [-5.77, 6.8, -1.923], [-1.923, 6.8, -1.923], [-9.616, 6.8, -1.923], [-1.923, 1.36, -1.923], [-7.693, 5.44, -1.923], [-3.846, 5.44, -1.923], [-11.539, 5.44, -1.923], [0.0, 5.44, -1.923], [-7.693, 4.08, 0.0], [-3.846, 4.08, 0.0], [-7.693, 9.519, 0.0], [0.0, 4.08, 0.0], [-5.77, 8.159, 0.0], [-5.77, 2.72, 0.0], [-9.616, 8.159, 0.0], [-1.923, 2.72, 0.0], [-5.77, 6.8, 1.923], [-1.923, 6.8, 1.923], [-9.616, 6.8, 1.923], [-1.923, 1.36, 1.923], [-7.693, 5.44, 1.923], [-3.846, 5.44, 1.923], [-11.539, 5.44, 1.923], [0.0, 5.44, 1.923], [-7.693, 4.08, 3.846], [-3.846, 4.08, 3.846], [-7.693, 9.519, 3.846], [0.0, 4.08, 3.846], [-5.77, 8.159, 3.846], [-5.77, 2.72, 3.846], [-9.616, 8.159, 3.846], [-1.923, 2.72, 3.846], [-5.743, 6.725, 5.701], [-1.914, 6.807, 5.779], [-9.656, 6.788, 5.745], [-1.936, 1.383, 5.81], [-7.71, 5.444, 5.727], [-3.804, 5.39, 5.833], [-11.575, 5.439, 5.743], [-0.013, 5.444, 5.813], [-7.706, 4.026, 7.573], [-7.721, 9.413, 7.563], [-5.785, 8.106, 7.549], [1.844, 2.687, 7.665], [-5.734, 2.718, 7.708], [-1.873, 2.707, 7.8], [-3.832, 4.115, 7.865], [0.006, 4.16, 7.804], [-5.923, 6.773, 9.449], [-9.745, 6.65, 9.49], [-7.829, 5.33, 9.492], [-7.68, 10.56, 9.562], [-2.049, 6.881, 9.655], [0.228, 5.601, 9.761], [-4.047, 5.527, 9.89], [-1.633, 1.396, 9.847], [-1.937, 4.159, 10.052], [-7.574, 8.117, 10.951], [2.229, 4.736, 11.156], [-4.48, 9.26, 11.232], [-5.832, 3.148, 11.404], [-5.0, 7.078, 11.538], [1.388, 2.402, 11.478], [-0.944, 6.464, 11.608], [-0.897, 2.424, 11.753], [-3.202, 2.69, 11.754], [0.081, 4.471, 11.982], [-4.322, 4.712, 12.008], [-7.6, 10.408, 12.6], [-9.015, 5.631, 12.484], [-6.881, 6.42, 12.752], [-2.948, 6.737, 12.729], [-6.067, 8.669, 13.085], [1.632, 6.209, 13.389], [0.611, 1.534, 13.542], [-2.139, 4.487, 13.373], [-8.667, 8.123, 13.514], [-7.213, 3.778, 13.504], [-4.54, 2.595, 14.0], [-4.926, 6.006, 14.228], [0.337, 3.706, 14.53], [-9.996, 5.007, 14.703], [-7.623, 5.788, 14.936], [-2.764, 7.013, 15.036], [-1.936, 2.881, 15.125], [2.89, 4.446, 15.11], [-4.665, 8.691, 15.62], [-3.655, 4.605, 15.72], [-9.551, 7.35, 15.708], [1.007, 6.011, 15.745], [-6.108, 3.933, 16.109], [-7.034, 7.928, 16.009], [-0.446, 1.225, 16.063], [-1.331, 5.376, 16.128], [-3.364, 2.575, 17.014], [-4.189, 6.653, 17.028], [-8.928, 5.302, 17.125], [1.559, 3.954, 17.033], [-1.827, 7.359, 17.633], [-6.58, 5.973, 17.568], [-7.52, 10.05, 17.456], [-0.86, 3.262, 17.535], [-2.706, 4.96, 18.242], [-3.63, 9.011, 18.191], [-8.416, 7.648, 18.104], [2.114, 6.291, 18.191], [-5.115, 4.308, 18.784], [-5.968, 8.26, 18.705], [0.712, 1.547, 18.635], [-0.298, 5.613, 18.696], [-2.163, 2.918, 19.588], [-3.14, 7.105, 19.726], [-7.875, 5.603, 19.698], [2.599, 4.182, 19.57], [-0.73, 7.725, 20.206], [-5.464, 6.36, 20.363], [-6.5, 10.317, 19.874], [0.241, 3.537, 20.098], [-1.558, 5.291, 20.691], [-6.467, 3.95, 20.899], [-7.416, 7.91, 20.574], [-0.642, 1.117, 20.588], [-3.85, 4.672, 21.241], [-5.02, 8.782, 21.546], [-9.797, 7.069, 21.352], [0.881, 6.002, 21.21], [-1.176, 3.207, 22.215], [-2.194, 7.217, 22.436], [-6.957, 6.292, 22.456], [3.765, 4.404, 22.004]]}}, {"contact_face": "(011)", "contact_strains_percent": [1.6, -3.9], "area_angstrom2": 104.6, "formula": "Ni61Si140Ti50", "electron_barrier_eV": 0.51, "hole_barrier_eV": 0.61, "interface_energy_J_per_m2": -0.06, "k_mesh": [4, 2, 1], "largest_force_eV_per_angstrom": 0.1, "relaxation_settled": true, "thickest_mixed_layer_angstrom": 2.3, "contact_atoms": 111, "contact_atoms_over_3.6_angstrom_from_the_semiconductors": 55, "structure_from_the_learned_potential": {"lattice_angstrom": [[-7.693, 5.44, 0.0], [-3.846, -10.879, 0.0], [1.972, -0.852, 39.327]], "species": ["Ni", "Ni", "Ni", "Ni", "Ni", "Ni", "Ti", "Ti", "Ti", "Ti", "Ti", "Ti", "Ti", "Ti", "Ti", "Ti", "Ti", "Ti", "Ni", "Si", "Ni", "Si", "Ni", "Ni", "Si", "Si", "Si", "Si", "Ni", "Ni", "Si", "Ni", "Ni", "Ni", "Si", "Ni", "Si", "Ni", "Ni", "Ni", "Si", "Ti", "Si", "Si", "Si", "Si", "Si", "Si", "Si", "Si", "Si", "Si", "Si", "Si", "Si", "Si", "Si", "Si", "Si", "Si", "Si", "Si", "Si", "Si", "Si", "Si", "Si", "Si", "Si", "Si", "Si", "Si", "Si", "Si", "Si", "Si", "Si", "Si", "Si", "Si", "Si", "Si", "Si", "Si", "Si", "Si", "Si", "Si", "Si", "Si", "Si", "Si", "Si", "Si", "Si", "Si", "Si", "Si", "Si", "Si", "Si", "Si", "Si", "Si", "Si", "Si", "Si", "Si", "Si", "Si", "Si", "Si", "Si", "Si", "Si", "Si", "Si", "Si", "Si", "Si", "Si", "Si", "Si", "Si", "Si", "Si", "Si", "Si", "Si", "Si", "Si", "Si", "Si", "Si", "Si", "Si", "Si", "Si", "Si", "Si", "Si", "Si", "Si", "Si", "Si", "Si", "Si", "Si", "Si", "Si", "Si", "Si", "Si", "Si", "Si", "Si", "Si", "Si", "Si", "Si", "Si", "Si", "Ti", "Ni", "Ni", "Si", "Ni", "Si", "Ni", "Si", "Si", "Si", "Ni", "Ni", "Ni", "Si", "Ni", "Si", "Si", "Si", "Ni", "Ni", "Ni", "Si", "Ni", "Ti", "Ti", "Ti", "Ti", "Ti", "Ti", "Ti", "Ti", "Ti", "Ti", "Ti", "Ti", "Ni", "Ni", "Ni", "Ni", "Ni", "Ni", "Ni", "Ni", "Ni", "Ni", "Ni", "Ni", "Ti", "Ti", "Ti", "Ti", "Ti", "Ti", "Ti", "Ti", "Ti", "Ti", "Ti", "Ti", "Ni", "Ni", "Ni", "Ni", "Ni", "Ni", "Ni", "Ni", "Ni", "Ni", "Ni", "Ni", "Ti", "Ti", "Ti", "Ti", "Ti", "Ti", "Ti", "Ti", "Ti", "Ti", "Ti", "Ti", "Ni", "Ni", "Ni", "Ni", "Ni", "Ni"], "cartesian_positions_angstrom": [[-5.221, -0.654, -17.308], [-4.546, -3.767, -17.275], [-3.871, -6.27, -17.238], [-5.816, 1.95, -17.155], [-10.865, -3.667, -17.172], [-6.419, 4.473, -17.082], [-5.246, -8.065, -16.389], [-6.533, -2.585, -16.271], [-7.231, 0.199, -16.189], [-0.854, 0.103, -16.145], [-3.435, -1.898, -16.09], [-5.963, -5.338, -15.941], [-8.118, 2.825, -15.853], [-8.084, -7.34, -15.939], [-8.952, -4.618, -15.877], [-9.578, -1.81, -15.896], [-2.658, -4.612, -15.845], [-3.792, 0.875, -15.778], [-5.318, -0.805, -14.741], [-6.281, 4.157, -14.606], [-4.647, -3.633, -14.595], [-3.521, -8.914, -14.6], [-3.976, -6.467, -14.534], [-5.877, 1.883, -14.493], [-6.146, -7.142, -14.191], [-7.504, -1.434, -14.183], [-2.341, -0.697, -14.163], [-8.493, 0.969, -14.032], [-5.77, -9.353, -13.935], [-2.381, -2.894, -13.91], [-6.809, -3.814, -13.93], [-8.986, -3.164, -13.835], [-8.006, -5.764, -13.788], [-0.186, -0.129, -13.563], [-4.302, 0.512, -13.105], [-9.47, -0.915, -13.053], [-3.36, -4.727, -13.025], [-7.751, 2.842, -12.979], [-3.834, 2.715, -12.874], [-6.764, 0.254, -12.886], [-9.803, -4.86, -12.736], [-5.77, -5.446, -12.255], [-5.598, -8.387, -11.849], [-5.86, 2.23, -11.828], [-5.752, -2.772, -11.694], [-1.96, -2.761, -11.676], [-3.7, -6.793, -11.646], [-8.417, -6.496, -11.592], [-3.852, -1.305, -11.572], [-9.49, -2.75, -11.522], [-7.232, 4.396, -11.504], [-7.591, -1.296, -11.451], [-5.742, -4.102, -9.702], [-1.905, 1.369, -9.72], [-1.924, -4.063, -9.687], [-3.823, -5.481, -9.655], [-5.767, 1.349, -9.626], [-3.843, 0.004, -9.611], [-7.72, -5.413, -9.619], [-7.691, 0.03, -9.536], [-11.495, -5.374, -9.514], [-9.592, -3.982, -9.507], [-5.761, -8.173, -7.756], [-5.765, -2.727, -7.733], [-1.925, -2.73, -7.725], [-5.758, 2.733, -7.718], [-3.862, -6.79, -7.689], [-3.834, -1.361, -7.704], [-7.676, -6.806, -7.714], [-7.678, -1.344, -7.647], [-7.69, 4.07, -7.665], [-9.608, -2.656, -7.607], [-5.769, -4.074, -5.784], [-5.752, 1.375, -5.781], [-1.919, -4.079, -5.782], [-5.774, -9.514, -5.794], [-9.616, -4.092, -5.751], [-3.846, -0.007, -5.771], [-7.685, -5.443, -5.781], [-0.009, 0.002, -5.758], [-3.852, -5.431, -5.768], [-7.673, 0.02, -5.744], [-3.846, -1.36, -3.846], [-7.693, -6.8, -3.846], [-7.693, 4.08, -3.846], [-3.846, -6.8, -3.846], [-7.693, -1.36, -3.846], [-5.77, -8.159, -3.846], [-5.77, -2.72, -3.846], [-9.616, -2.72, -3.846], [-1.923, -2.72, -3.846], [-5.77, 2.72, -3.846], [-5.77, -9.519, -1.923], [-5.77, -4.08, -1.923], [-9.616, -4.08, -1.923], [-1.923, -4.08, -1.923], [-5.77, 1.36, -1.923], [-3.846, -5.44, -1.923], [-3.846, 0.0, -1.923], [-7.693, 0.0, -1.923], [0.0, 0.0, -1.923], [-7.693, -5.44, -1.923], [-3.846, -6.8, 0.0], [-3.846, -1.36, 0.0], [-7.693, -1.36, 0.0], [-7.693, 4.08, 0.0], [-7.693, -6.8, 0.0], [-1.923, -2.72, 0.0], [-5.77, -8.159, 0.0], [-5.77, 2.72, 0.0], [-9.616, -2.72, 0.0], [-5.77, -2.72, 0.0], [-1.923, -4.08, 1.923], [-5.77, -9.519, 1.923], [-5.77, 1.36, 1.923], [-9.616, -4.08, 1.923], [-5.77, -4.08, 1.923], [0.0, 0.0, 1.923], [-3.846, -5.44, 1.923], [-7.693, -5.44, 1.923], [-7.693, 0.0, 1.923], [-3.846, 0.0, 1.923], [-7.693, 4.08, 3.846], [-3.846, -6.8, 3.846], [-7.693, -6.8, 3.846], [-7.693, -1.36, 3.846], [-3.846, -1.36, 3.846], [-9.616, -2.72, 3.846], [-1.923, -2.72, 3.846], [-5.77, -2.72, 3.846], [-5.77, 2.72, 3.846], [-5.77, -8.159, 3.846], [-9.637, -4.056, 5.776], [-1.896, -4.1, 5.776], [-5.79, -4.066, 5.791], [-5.77, 1.333, 5.761], [-5.769, -9.541, 5.729], [-7.674, -0.023, 5.808], [-0.005, -0.011, 5.797], [-3.845, -0.031, 5.773], [-7.719, -5.411, 5.726], [-3.856, -5.414, 5.787], [-9.624, -2.614, 7.642], [-5.788, -8.075, 7.547], [-3.842, -1.492, 7.632], [-7.769, -6.844, 7.563], [-5.798, 2.671, 7.685], [-3.861, -6.746, 7.734], [-5.796, -2.772, 7.78], [-7.676, 4.065, 7.75], [-1.88, -2.78, 7.736], [-7.675, -1.323, 7.801], [-1.922, 1.299, 9.274], [-3.871, -0.102, 9.475], [-9.524, -3.929, 9.544], [-7.775, -5.494, 9.431], [-5.806, -4.259, 9.634], [-11.384, -5.264, 9.58], [-5.633, 1.457, 9.695], [-3.781, -5.495, 9.765], [-1.816, -3.949, 9.81], [-7.795, -0.398, 9.992], [-1.5, -1.348, 10.637], [-7.463, 1.584, 11.055], [-4.604, -9.006, 11.21], [-2.891, 1.307, 11.454], [-2.19, -5.871, 11.35], [-8.38, -6.378, 11.502], [-3.841, -0.72, 11.674], [-6.953, -3.684, 11.647], [-9.872, -2.884, 11.664], [-3.17, -2.947, 11.673], [-4.977, 2.234, 11.815], [-4.76, -4.578, 11.852], [-10.652, -5.2, 11.906], [-4.23, -6.878, 12.04], [-7.666, -1.588, 11.97], [-6.841, 3.516, 12.139], [-5.963, 0.242, 12.322], [-5.388, -2.073, 12.472], [-6.441, -7.779, 12.7], [-1.664, -0.161, 12.79], [-1.2, -2.736, 12.899], [-8.41, 0.385, 12.97], [-6.908, -5.432, 12.959], [-8.968, -4.332, 13.736], [-4.327, -8.997, 13.775], [-3.027, -4.418, 13.858], [-3.869, 1.028, 13.931], [-9.746, -1.585, 13.984], [-8.506, -7.103, 14.022], [-3.264, -1.672, 14.091], [-6.756, 1.906, 14.221], [-5.77, -3.669, 14.376], [-7.602, 4.604, 14.386], [-5.078, -6.348, 14.404], [-6.687, -0.958, 14.561], [-8.567, 0.411, 15.335], [-6.472, -8.146, 15.292], [-1.977, 0.142, 15.337], [-7.815, -2.928, 15.425], [-1.373, -2.627, 15.408], [-7.156, -5.44, 15.456], [-3.175, -5.829, 15.947], [-10.255, -3.329, 15.78], [-9.574, -5.912, 15.936], [-3.82, -3.261, 15.976], [-5.026, 2.178, 15.952], [-4.486, -0.446, 15.916], [-5.26, -4.996, 17.138], [-4.538, -7.718, 16.946], [-3.936, -10.423, 17.084], [-5.85, -2.254, 17.121], [-7.142, 3.167, 17.045], [-6.538, 0.489, 17.119], [-7.635, -6.97, 17.318], [-3.141, 1.229, 17.287], [-2.55, -1.475, 17.278], [-8.363, -4.249, 17.397], [-1.898, -4.175, 17.42], [-8.901, -1.463, 17.09], [-9.698, -6.076, 18.49], [-5.22, 2.177, 18.509], [-4.608, -0.499, 18.471], [-10.361, -3.16, 18.404], [-3.963, -3.24, 18.517], [-3.301, -5.999, 18.454], [-5.743, -6.617, 18.974], [-5.106, -9.233, 18.925], [-0.634, -1.158, 18.962], [-6.424, -3.857, 19.012], [-7.674, 1.634, 19.039], [-7.058, -1.109, 18.971], [-7.82, -5.65, 20.2], [-7.188, -8.327, 20.162], [-2.709, -0.125, 20.079], [-8.476, -2.9, 20.171], [-2.085, -2.873, 20.206], [-9.102, -0.186, 20.078], [-6.409, 3.308, 20.497], [-5.739, 0.629, 20.449], [-5.167, -2.098, 20.37], [-10.863, -4.835, 20.263], [-4.499, -4.865, 20.38], [-3.836, -7.541, 20.392], [-0.777, -1.067, 21.485], [-7.831, 1.493, 21.553], [-7.192, -1.136, 21.508], [-5.229, -9.383, 21.449], [-6.531, -3.894, 21.535], [-5.895, -6.612, 21.527]]}, "structure_relaxed_in_r2scan": {"lattice_angstrom": [[-7.693, 5.44, 0.0], [-3.846, -10.879, 0.0], [1.944, -0.83, 39.318]], "species": ["Ni", "Ni", "Ni", "Ni", "Ni", "Ni", "Ti", "Ti", "Ti", "Ti", "Ti", "Ti", "Ti", "Ti", "Ti", "Ti", "Ti", "Ti", "Ni", "Si", "Ni", "Si", "Ni", "Ni", "Si", "Si", "Si", "Si", "Ni", "Ni", "Si", "Ni", "Ni", "Ni", "Si", "Ni", "Si", "Ni", "Ni", "Ni", "Si", "Ti", "Si", "Si", "Si", "Si", "Si", "Si", "Si", "Si", "Si", "Si", "Si", "Si", "Si", "Si", "Si", "Si", "Si", "Si", "Si", "Si", "Si", "Si", "Si", "Si", "Si", "Si", "Si", "Si", "Si", "Si", "Si", "Si", "Si", "Si", "Si", "Si", "Si", "Si", "Si", "Si", "Si", "Si", "Si", "Si", "Si", "Si", "Si", "Si", "Si", "Si", "Si", "Si", "Si", "Si", "Si", "Si", "Si", "Si", "Si", "Si", "Si", "Si", "Si", "Si", "Si", "Si", "Si", "Si", "Si", "Si", "Si", "Si", "Si", "Si", "Si", "Si", "Si", "Si", "Si", "Si", "Si", "Si", "Si", "Si", "Si", "Si", "Si", "Si", "Si", "Si", "Si", "Si", "Si", "Si", "Si", "Si", "Si", "Si", "Si", "Si", "Si", "Si", "Si", "Si", "Si", "Si", "Si", "Si", "Si", "Si", "Si", "Si", "Si", "Si", "Si", "Si", "Si", "Si", "Si", "Si", "Ti", "Ni", "Ni", "Si", "Ni", "Si", "Ni", "Si", "Si", "Si", "Ni", "Ni", "Ni", "Si", "Ni", "Si", "Si", "Si", "Ni", "Ni", "Ni", "Si", "Ni", "Ti", "Ti", "Ti", "Ti", "Ti", "Ti", "Ti", "Ti", "Ti", "Ti", "Ti", "Ti", "Ni", "Ni", "Ni", "Ni", "Ni", "Ni", "Ni", "Ni", "Ni", "Ni", "Ni", "Ni", "Ti", "Ti", "Ti", "Ti", "Ti", "Ti", "Ti", "Ti", "Ti", "Ti", "Ti", "Ti", "Ni", "Ni", "Ni", "Ni", "Ni", "Ni", "Ni", "Ni", "Ni", "Ni", "Ni", "Ni", "Ti", "Ti", "Ti", "Ti", "Ti", "Ti", "Ti", "Ti", "Ti", "Ti", "Ti", "Ti", "Ni", "Ni", "Ni", "Ni", "Ni", "Ni"], "cartesian_positions_angstrom": [[-5.213, -0.71, -17.31], [-4.538, -3.763, -17.304], [-3.86, -6.339, -17.251], [-5.795, 1.921, -17.202], [-10.895, -3.664, -17.227], [-6.43, 4.474, -17.134], [-5.243, -8.095, -16.36], [-6.521, -2.616, -16.295], [-7.19, 0.213, -16.155], [-0.862, 0.084, -16.098], [-3.409, -1.919, -16.108], [-5.966, -5.353, -15.986], [-8.111, 2.819, -15.851], [-8.107, -7.335, -15.979], [-8.987, -4.618, -15.891], [-9.537, -1.83, -15.892], [-2.641, -4.663, -15.885], [-3.789, 0.862, -15.758], [-5.308, -0.812, -14.781], [-6.285, 4.171, -14.604], [-4.6, -3.715, -14.668], [-3.51, -8.904, -14.583], [-3.98, -6.485, -14.534], [-5.854, 1.913, -14.551], [-6.157, -7.135, -14.187], [-7.512, -1.456, -14.226], [-2.403, -0.702, -14.122], [-8.522, 0.928, -14.037], [-5.757, -9.351, -13.938], [-2.347, -2.899, -13.964], [-6.776, -3.806, -13.98], [-8.953, -3.196, -13.785], [-8.021, -5.756, -13.796], [-0.219, -0.169, -13.558], [-4.344, 0.492, -13.107], [-9.5, -0.947, -13.08], [-3.337, -4.708, -13.037], [-7.741, 2.808, -12.961], [-3.838, 2.703, -12.873], [-6.738, 0.251, -12.96], [-9.847, -4.873, -12.78], [-5.81, -5.426, -12.292], [-5.598, -8.361, -11.848], [-5.861, 2.157, -11.819], [-5.74, -2.778, -11.64], [-2.009, -2.778, -11.705], [-3.71, -6.761, -11.651], [-8.454, -6.523, -11.601], [-3.859, -1.287, -11.518], [-9.478, -2.72, -11.525], [-7.197, 4.378, -11.501], [-7.578, -1.269, -11.45], [-5.743, -4.074, -9.656], [-1.91, 1.391, -9.722], [-1.929, -4.071, -9.701], [-3.833, -5.48, -9.643], [-5.769, 1.369, -9.594], [-3.848, 0.02, -9.58], [-7.731, -5.407, -9.635], [-7.686, 0.033, -9.523], [-11.504, -5.374, -9.521], [-9.602, -3.971, -9.523], [-5.764, -8.166, -7.75], [-5.772, -2.721, -7.699], [-1.924, -2.728, -7.741], [-5.758, 2.749, -7.703], [-3.868, -6.782, -7.682], [-3.836, -1.361, -7.69], [-7.676, -6.791, -7.716], [-7.684, -1.339, -7.639], [-7.693, 4.077, -7.667], [-9.615, -2.652, -7.613], [-5.77, -4.073, -5.77], [-5.753, 1.377, -5.777], [-1.92, -4.073, -5.79], [-5.778, -9.508, -5.793], [-9.62, -4.09, -5.756], [-3.846, -0.005, -5.767], [-7.684, -5.438, -5.78], [-0.014, 0.005, -5.759], [-3.85, -5.428, -5.764], [-7.675, 0.024, -5.741], [-3.846, -1.36, -3.846], [-7.693, -6.8, -3.846], [-7.693, 4.08, -3.846], [-3.846, -6.8, -3.846], [-7.693, -1.36, -3.846], [-5.77, -8.159, -3.846], [-5.77, -2.72, -3.846], [-9.616, -2.72, -3.846], [-1.923, -2.72, -3.846], [-5.77, 2.72, -3.846], [-5.77, -9.519, -1.923], [-5.77, -4.08, -1.923], [-9.616, -4.08, -1.923], [-1.923, -4.08, -1.923], [-5.77, 1.36, -1.923], [-3.846, -5.44, -1.923], [-3.846, 0.0, -1.923], [-7.693, 0.0, -1.923], [0.0, 0.0, -1.923], [-7.693, -5.44, -1.923], [-3.846, -6.8, 0.0], [-3.846, -1.36, 0.0], [-7.693, -1.36, 0.0], [-7.693, 4.08, 0.0], [-7.693, -6.8, 0.0], [-1.923, -2.72, 0.0], [-5.77, -8.159, 0.0], [-5.77, 2.72, 0.0], [-9.616, -2.72, 0.0], [-5.77, -2.72, 0.0], [-1.923, -4.08, 1.923], [-5.77, -9.519, 1.923], [-5.77, 1.36, 1.923], [-9.616, -4.08, 1.923], [-5.77, -4.08, 1.923], [0.0, 0.0, 1.923], [-3.846, -5.44, 1.923], [-7.693, -5.44, 1.923], [-7.693, 0.0, 1.923], [-3.846, 0.0, 1.923], [-7.693, 4.08, 3.846], [-3.846, -6.8, 3.846], [-7.693, -6.8, 3.846], [-7.693, -1.36, 3.846], [-3.846, -1.36, 3.846], [-9.616, -2.72, 3.846], [-1.923, -2.72, 3.846], [-5.77, -2.72, 3.846], [-5.77, 2.72, 3.846], [-5.77, -8.159, 3.846], [-9.631, -4.067, 5.773], [-1.894, -4.099, 5.764], [-5.791, -4.069, 5.792], [-5.77, 1.332, 5.76], [-5.766, -9.538, 5.737], [-7.673, -0.019, 5.793], [-0.003, -0.011, 5.798], [-3.844, -0.031, 5.775], [-7.712, -5.422, 5.733], [-3.853, -5.411, 5.785], [-9.618, -2.62, 7.635], [-5.77, -8.076, 7.561], [-3.847, -1.492, 7.637], [-7.77, -6.859, 7.571], [-5.808, 2.653, 7.694], [-3.843, -6.731, 7.737], [-5.804, -2.778, 7.777], [-7.672, 4.072, 7.75], [-1.882, -2.785, 7.717], [-7.678, -1.312, 7.78], [-1.938, 1.285, 9.287], [-3.872, -0.098, 9.473], [-9.521, -3.926, 9.55], [-7.782, -5.509, 9.442], [-5.823, -4.26, 9.646], [-11.366, -5.27, 9.592], [-5.651, 1.438, 9.703], [-3.771, -5.45, 9.753], [-1.852, -3.903, 9.819], [-7.79, -0.422, 9.98], [-1.49, -1.292, 10.644], [-7.511, 1.557, 11.057], [-4.578, -9.022, 11.221], [-2.864, 1.337, 11.47], [-2.153, -5.882, 11.312], [-8.37, -6.405, 11.512], [-3.835, -0.668, 11.686], [-6.88, -3.66, 11.662], [-9.893, -2.896, 11.676], [-3.18, -2.896, 11.686], [-4.973, 2.204, 11.822], [-4.687, -4.635, 11.863], [-10.654, -5.235, 11.952], [-4.195, -6.889, 12.043], [-7.674, -1.591, 11.952], [-6.84, 3.484, 12.145], [-5.989, 0.269, 12.349], [-5.387, -2.009, 12.443], [-6.424, -7.763, 12.733], [-1.65, -0.138, 12.824], [-1.21, -2.739, 12.924], [-8.405, 0.391, 12.985], [-6.895, -5.429, 12.961], [-8.894, -4.284, 13.749], [-4.345, -8.988, 13.801], [-3.016, -4.416, 13.865], [-3.858, 1.043, 13.954], [-9.734, -1.569, 13.962], [-8.521, -7.08, 14.024], [-3.286, -1.683, 14.124], [-6.735, 1.894, 14.237], [-5.776, -3.624, 14.302], [-7.612, 4.596, 14.396], [-5.104, -6.317, 14.403], [-6.672, -0.95, 14.53], [-8.546, 0.395, 15.377], [-6.475, -8.126, 15.298], [-1.986, 0.134, 15.362], [-7.8, -2.859, 15.444], [-1.356, -2.626, 15.415], [-7.154, -5.394, 15.448], [-3.19, -5.857, 15.942], [-10.258, -3.353, 15.778], [-9.586, -5.917, 15.925], [-3.824, -3.269, 15.974], [-5.046, 2.228, 15.968], [-4.503, -0.439, 15.917], [-5.234, -4.985, 17.128], [-4.533, -7.731, 16.949], [-3.946, -10.427, 17.09], [-5.839, -2.262, 17.116], [-7.143, 3.16, 17.061], [-6.522, 0.487, 17.137], [-7.645, -6.948, 17.3], [-3.201, 1.228, 17.301], [-2.567, -1.481, 17.269], [-8.37, -4.24, 17.385], [-1.93, -4.198, 17.414], [-8.95, -1.49, 17.122], [-9.705, -6.061, 18.484], [-5.22, 2.204, 18.534], [-4.608, -0.505, 18.474], [-10.365, -3.196, 18.411], [-3.943, -3.222, 18.512], [-3.292, -6.028, 18.455], [-5.758, -6.592, 18.955], [-5.131, -9.227, 18.921], [-0.649, -1.167, 18.952], [-6.421, -3.846, 18.978], [-7.691, 1.621, 19.022], [-7.062, -1.127, 18.953], [-7.808, -5.63, 20.164], [-7.157, -8.301, 20.161], [-2.685, -0.124, 20.079], [-8.446, -2.893, 20.15], [-2.052, -2.866, 20.192], [-9.061, -0.188, 20.08], [-6.449, 3.316, 20.501], [-5.762, 0.629, 20.423], [-5.162, -2.096, 20.355], [-10.884, -4.837, 20.245], [-4.49, -4.845, 20.333], [-3.871, -7.538, 20.376], [-0.786, -1.032, 21.482], [-7.822, 1.483, 21.539], [-7.17, -1.165, 21.497], [-5.221, -9.366, 21.456], [-6.536, -3.904, 21.503], [-5.887, -6.561, 21.516]]}}], "notes_on_the_results": {"notes": ["in all of its cells the two crystals have mixed, so the interface isn't abrupt: the barrier there is that of the mixed layer found, and not of the contact's own crystal and face, and the interface energy includes the heat of that reaction, as far as this thin cell and short search let it go", "the search could add or remove atoms at the chemical potentials given, as if from a reservoir, and the interface energy includes what that gained; had the two crystals been their only source, with pure elements left over, the same cells would give −0.05 J/m², or less if those elements reacted in turn"]}, "run_times": ["structure search with the learned potential PET-MAD, 8 runs (114 to 268 atoms): 643 to 1,865 s each on 16 vCPUs (AMD EPYC).", "r²SCAN relaxation in our DFT code, 4 runs (114 to 251 atoms): 101 to 681 s each on 16 vCPUs (AMD EPYC, Intel Xeon).", "r²SCAN single point in our DFT code (190 atoms): 1,229 s on 16 vCPUs (AMD EPYC).", "r²SCAN single point in our DFT code, 2 runs (114 to 195 atoms): 104 to 163 s each on 16 vCPUs (AMD EPYC).", "r²SCAN single point in our DFT code (251 atoms): 201 s on 60 vCPUs (Intel Xeon)."]}